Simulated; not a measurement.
{"formula": "ScFe6Ge4", "space_group": "R-3m", "property": "orbital make-up of the electronic states", "method": {"name": "r²SCAN, with Löwdin's projections of the states", "program": "our DFT code", "known_error": "In our tests on 61 crystals, our DFT code and VASP agreed within 0.05 eV on a centre and 1 point on a share nine times in ten, but another choice of orbitals often changes a share by 10 to 60% of itself, and typically moves a centre by 0.1 eV, or by 0.3 for an early metal's d and 0.7 for a metal's p."}, "notes": ["Our DFT code projects the states on free atoms' orbitals, made orthogonal by Löwdin's method, and our own script averages over energy, so counts and shares are approximate.", "A shell's centre is the mean energy of the middle 80% of its filled states, over all its element's atoms, and its marks are the means around their 10% and 90% points. Its count includes its share of the bonds, so a formally empty shell has one too.", "Energies are from the Fermi level, and states are counted down to −12 eV, or −17 for Sc 3d, Ge 4s and Ge 4p. A shell may have gaps between its marks, so its centre is a mean and needn't be a level. Weight in a distant band can pull a mark far out, and the centre too.", "Densities of states are of both spins, and are converged to about 5%, except beside narrow peaks and in dips. Those at the Fermi level are averaged over about 0.1 eV, so beside a steep edge they take in its tail.", "The rest of the states lies in shells that aren't named, such as most elements' outer s, or in no orbital, as between the atoms. Most metals' empty p shells aren't projected on, so their neighbours' counts and shares take in part of that weight.", "The d shell of Sc is wide enough to take in part of the neighbours' states, so its weight in the filled states and at the Fermi level can be too high.", "The remaining notes are on the crystal's structure and ground state.", "r²SCAN can give a metal moments that are too large, or that the real one lacks, and can choose the wrong order."], "structure": {"cell": {"a": 5.095, "c": 19.978}, "sites": [["Sc", "3a", 0, 0, 0], ["Fe", "18h", 0.1623, 0.8377, 0.4368], ["Ge", "6c", 0, 0, 0.1306], ["Ge", "6c", 0, 0, 0.333]], "relaxed_in": "r²SCAN", "starting_structure": "a calculated one from the Materials Cloud three-dimensional crystals database, as copied in the data set Massive Atomic Diversity"}, "values": {"filled_shells": {"Sc 3d": {"electrons_per_atom": 2.1, "centre_eV": -2.47, "lower_mark_eV": -7.6, "upper_mark_eV": -0.3}, "Fe 3d": {"electrons_per_atom": 6.8, "centre_eV": -2.98, "lower_mark_eV": -5.0, "upper_mark_eV": -1.0}, "Ge 4s": {"electrons_per_atom": 1.5, "centre_eV": -9.65, "lower_mark_eV": -11.6, "upper_mark_eV": -4.4}, "Ge 4p": {"electrons_per_atom": 3.2, "centre_eV": -4.1, "lower_mark_eV": -7.3, "upper_mark_eV": -1.2}}, "states_at_the_fermi_level_per_eV_per_atom": 0.26, "mean_states_per_eV_per_atom_in_ranges_from_the_fermi_level": {"−1.5 to 0 eV": 0.61, "−0.3 to 0 eV": 0.49, "0 to 0.3 eV": 0.45, "0 to 1.5 eV": 0.82}, "shares_at_the_fermi_level_percent": {"Fe 3d": 60, "Ge 4p": 16, "Sc 3d": 15, "Ge 4s": 3, "the rest": 6}, "states_at_the_fermi_level_per_eV_per_atom_of_its_element": {"Sc 3d": 0.44, "Fe 3d": 0.29, "Ge 4s": 0.018, "Ge 4p": 0.12}}, "ground_state": {"method": "r²SCAN", "program": "our DFT code", "energy_above_hull_meV_per_atom": 0, "magnetic_order": "antiferromagnetic"}, "notes_on_the_results": {"notes": ["Within 1.5 eV of the Fermi level the density of states, per eV and atom and averaged over about 0.1 eV, is highest (1.40) at +1.30 eV. Within 1.5 eV of the Fermi level it is lowest (0.26) at the Fermi level."]}, "run_times": {"this_property": ["Our DFT code, r²SCAN single point with density of states (22 atoms, 8×8×8 k-mesh, 15×15×15 k-mesh for the density of states, spin-polarised): 4.5 min on 16 vCPUs (AMD EPYC)."]}}